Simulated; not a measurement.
{"formula": "Sr2MgOsO6", "space_group": "I4/m", "property": "phonon spectrum", "method": {"name": "harmonic phonons by finite displacements in r²SCAN", "program": "The DFT code for the forces and phonopy 4.13 for the interpolation, with our own scripts for the force constants and sums", "known_error": "In our tests on crystals that r²SCAN makes magnetic metals, the highest optical frequency at Γ, without any longitudinal shift, was typically 4% from the measured one and at worst 19% (12 crystals), but it gave a stable ferromagnet (hcp Co) a large imaginary mode in two programs."}, "notes": ["The force constants are from frozen waves at 4 distinct wavevectors, on a superlattice that is at least 11 Å across. The softest waves were calculated again with more k-points.", "The electrons are smeared by 0.15 eV, which weakens any anomaly that comes from the Fermi surface.", "The sums over the modes are given whether or not the crystal survives to each temperature, and leave out anharmonicity, thermal expansion, the electrons' part and the spins' part.", "The k-points can move a metal's low modes far: in our tests a denser mesh raised one by half in one metal, and made a large imaginary one real in another.", "The spectrum is that of this magnetic state, and weak moments that the real metal lacks could hide an instability.", "An instability that the Fermi surface causes between the calculated wavevectors could be missed, as could a weak one to a uniform strain.", "The Debye temperature is that of a Debye spectrum with the same mean frequency, and can lie far from the usual one, which rests on the sound waves.", "The dispersion's lines are in the reciprocal axes of the conventional cell, and run from Γ up to the wave that doubles the primitive cell. A point with * is interpolated, which is least sure for the lowest branches, and can make a real mode imaginary.", "Wavevectors q are in the reciprocal axes of the conventional cell.", "The values leave out spin–orbit coupling.", "The remaining notes are on the crystal's structure and ground state.", "Without a U, r²SCAN can turn an insulating oxide or halide with moments into a metal.", "The magnetic orders were compared without spin–orbit coupling, which is strong on Os, and can change which is lowest.", "r²SCAN can give a metal moments that are too large, or that the real one lacks, and can choose the wrong order."], "caution": "Some of these results are doubtful; see the notes after them.", "structure": {"cell": {"a": 5.548, "c": 7.934}, "sites": [["Sr", "4d", 0, 0.5, 0.25], ["Mg", "2a", 0, 0, 0], ["Os", "2b", 0, 0, 0.5], ["O", "4e", 0, 0, 0.258], ["O", "8h", 0.2286, 0.2873, 0]], "relaxed_in": "r²SCAN", "starting_structure": "a calculated one from the Materials Project"}, "values": {"has_imaginary_modes": false, "highest_frequency_cm-1": 818, "optical_frequencies_at_gamma_cm-1": [32, 32, 129, 129, 132, 135, 135, 139, 144, 279, 279, 291, 332, 332, 335, 362, 372, 372, 406, 406, 414, 575, 585, 653, 658, 658, 818], "frequencies_at_zone_boundary_cm-1": {"q = (1/2, 1/2, 0)": [38, 88, 100, 103, 107, 128, 130, 132, 137, 144, 242, 245, 279, 287, 307, 319, 330, 335, 350, 355, 404, 411, 434, 454, 500, 579, 651, 658, 673, 754], "q = (1/2, 0, 1/2)": [79, 92, 93, 104, 107, 112, 140, 149, 160, 168, 170, 182, 251, 300, 314, 332, 340, 350, 365, 368, 377, 378, 398, 437, 595, 602, 615, 627, 688, 781], "q = (0, 0, 1)": [85, 94, 94, 98, 98, 101, 132, 132, 145, 162, 242, 242, 273, 273, 314, 314, 338, 338, 351, 351, 405, 405, 438, 453, 547, 587, 657, 657, 666, 754]}, "dispersion_cm-1": {"(ζ, 0, 0)": {"ζ = 0": [0, 0, 0, 32, 32, 129, 129, 132, 135, 135, 139, 144, 279, 279, 291, 332, 332, 335, 362, 372, 372, 406, 406, 414, 575, 585, 653, 658, 658, 818], "ζ = 1/2*": [80, 88, 103, 107, 113, 115, 132, 143, 154, 160, 170, 184, 267, 302, 304, 324, 334, 348, 352, 367, 382, 384, 414, 439, 573, 602, 625, 660, 669, 777], "ζ = 1": [85, 94, 94, 98, 98, 101, 132, 132, 145, 162, 242, 242, 273, 273, 314, 314, 338, 338, 351, 351, 405, 405, 438, 453, 547, 587, 657, 657, 666, 754]}, "(ζ, ζ, 0)": {"ζ = 0": [0, 0, 0, 32, 32, 129, 129, 132, 135, 135, 139, 144, 279, 279, 291, 332, 332, 335, 362, 372, 372, 406, 406, 414, 575, 585, 653, 658, 658, 818], "ζ = 1/4*": [30, 71, 74, 102, 118, 121, 121, 134, 142, 144, 160, 181, 287, 294, 296, 325, 330, 338, 353, 360, 399, 407, 411, 420, 544, 605, 644, 654, 665, 791], "ζ = 1/2": [38, 88, 100, 103, 107, 128, 130, 132, 137, 144, 242, 245, 279, 287, 307, 319, 330, 335, 350, 355, 404, 411, 434, 454, 500, 579, 651, 658, 673, 754]}, "(0, 0, ζ)": {"ζ = 0": [0, 0, 0, 32, 32, 129, 129, 132, 135, 135, 139, 144, 279, 279, 291, 332, 332, 335, 362, 372, 372, 406, 406, 414, 575, 585, 653, 658, 658, 818], "ζ = 1/2*": [62, 62, 91, 116, 116, 118, 120, 127, 127, 162, 162, 165, 284, 284, 303, 330, 332, 332, 365, 365, 399, 405, 405, 426, 566, 590, 642, 658, 658, 795], "ζ = 1": [85, 94, 94, 98, 98, 101, 132, 132, 145, 162, 242, 242, 273, 273, 314, 314, 338, 338, 351, 351, 405, 405, 438, 453, 547, 587, 657, 657, 666, 754]}}, "density_of_states": {"bin_width_cm-1": 50, "percent_of_modes": [1, 9, 20, 8, 2, 7, 13, 13, 7, 0, 1, 5, 4, 6, 0, 3, 0]}, "mean_frequency_cm-1": 322, "mean_frequency_by_element_cm-1": {"Sr": 118, "Mg": 342, "Os": 206, "O": 405}, "debye_temperature_of_the_mean_frequency_K": 617, "widest_gap_cm-1": 66, "branch_groups": [{"branches": 12, "range_cm-1": [0, 245], "kinetic_energy_percent": {"Sr": 49, "O": 31, "Os": 18}}, {"branches": 12, "range_cm-1": [251, 454], "kinetic_energy_percent": {"O": 71, "Mg": 24}}, {"branches": 2, "range_cm-1": [500, 605], "kinetic_energy_percent": {"O": 97}}, {"branches": 3, "range_cm-1": [615, 688], "kinetic_energy_percent": {"O": 96}}, {"branches": 1, "range_cm-1": [754, 818], "kinetic_energy_percent": {"O": 96}}], "zero_point_energy_meV_per_atom": 59.8, "vibrational_free_energy_meV_per_atom": {"50 K": 60, "100 K": 58, "200 K": 46, "298 K": 27, "600 K": -69, "1000 K": -252}, "vibrational_entropy_J_per_K_mol_atoms": {"50 K": 1.7, "100 K": 6.2, "200 K": 15.1, "298 K": 22.4, "600 K": 37.7, "1000 K": 49.9}, "isochoric_heat_capacity_J_per_K_mol_atoms": {"50 K": 4.0, "100 K": 9.3, "200 K": 16.3, "298 K": 19.9, "600 K": 23.4, "1000 K": 24.3}, "isochoric_specific_heat_at_298_K_J_per_g_K": 0.409, "mean_on_site_force_constant_N_per_m": {"Sr": 83, "Mg": 173, "Os": 756, "O": 190}, "rms_displacement_along_one_axis_at_298_K_Å": {"Sr": 0.088, "Mg": 0.066, "Os": 0.054, "O": 0.098}, "rms_displacement_along_one_axis_at_0_K_Å": {"Sr": 0.042, "Mg": 0.047, "Os": 0.026, "O": 0.06}, "rms_displacement_by_axis_at_298_K_Å": {"Sr": {"c": 0.088, "perpendicular to c": 0.088}, "Mg": {"c": 0.066, "perpendicular to c": 0.066}, "Os": {"c": 0.054, "perpendicular to c": 0.054}, "O": {"c": 0.101, "perpendicular to c": 0.096}}}, "ground_state": {"method": "r²SCAN", "program": "dft", "energy_above_hull_meV_per_atom": 0, "magnetic_order": "ferromagnetic"}, "notes_on_the_results": {"notes": ["The zone's boundary is listed only where a wave doubles the cell. The softest mode there has 75% of its kinetic energy on O and 25% on Sr. O moves furthest.", "It's calculated as a metal, without LO–TO splitting, so if the real crystal has a gap, the top of each band of modes may be too low.", "The forces are those of its calculated ferromagnetic order at 0 K.", "The remaining notes are on the crystal's structure and ground state.", "The Os ions lie on a symmetry axis and, by a rough count from the net moment, may have their d level partly filled. Uniform strains that split it led to no clearly lower state, but no run started from a Jahn–Teller distortion that alternates from ion to ion. So r²SCAN could have missed a gap that needs such a distortion, or an order of the orbitals or charges."]}, "run_times": {"this_property": ["r²SCAN single point, 14 runs (10 atoms, spin-polarised): from 73 s (2,400 k-points) to 7.5 min (10×10×10 k-mesh) on 4 vCPUs, summing to 52 min.", "r²SCAN single point, 26 runs (20 atoms, spin-polarised): from 72 s (500 k-points) to 4.5 min (1,200 k-points) on 16 vCPUs, summing to 61 min.", "r²SCAN single point, 20 runs (20 atoms, spin-polarised): from 5 s (500 k-points) to 10 s (1,200 k-points) on one H100 GPU, summing to 2.1 min.", "phonopy, phonon spectrum and thermal properties from given force constants (10 atoms): 2 s on 4 vCPUs (Intel Xeon).", "phonopy, phonon density of states from given force constants (10 atoms): 1 s on 4 vCPUs (AMD EPYC).", "phonopy, phonon dispersion from given force constants (10 atoms): 1 s on 4 vCPUs (Intel Xeon).", "Together these used 20 vCPU-hours and 2.1 min of an H100."]}}